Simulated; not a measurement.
{"formula": "SrGaNbO5", "space_group": "C2/c", "property": "phonon spectrum", "method": {"name": "harmonic phonons by finite displacements in r²SCAN", "program": "Our DFT code for the forces and phonopy 4.13 for the interpolation, with our own scripts for the force constants and sums", "known_error": "In our tests of r²SCAN, 11 of 136 crystals with a measured structure had an imaginary mode, and in 7 crystals whose lowest mode was at 20i to 73i cm⁻¹, VASP's lay within 9 cm⁻¹ of it."}, "notes": ["The force constants are from frozen waves at 6 distinct wavevectors, on a superlattice that is at least 11 Å across.", "The LO–TO splitting is from Born charges and ε∞ found by perturbation theory in our DFT code with r²SCAN.", "The zone's boundary is listed only where a wave doubles the cell.", "The dispersion's lines are in the reciprocal axes of the conventional cell, and run from Γ up to the wave that doubles the primitive cell. A point with * is interpolated, which is least sure for the lowest branches, and can make a real mode imaginary. At ζ = 0 the longitudinal modes have their shift for that direction.", "A negative frequency is an imaginary one.", "Wavevectors q are in the reciprocal axes of the conventional cell. After ≡ comes the shortest equivalent one.", "The remaining notes are on the crystal's structure and ground state.", "In a wide-gap oxide of Ti, V, Nb, Ta, Mo or W, the gap in r²SCAN is typically 0 to 15% below the measured edge of absorption, by our tests."], "caution": "Some of these results are doubtful; see the notes after them.", "values": {"has_imaginary_modes": true, "most_imaginary_frequency_cm-1": -41, "most_imaginary_at": "q = (1, 0, 0) ≡ (0, 1, 0)", "highest_frequency_cm-1": 886, "optical_frequencies_at_gamma_cm-1": [-22, 65, 68, 98, 132, 136, 136, 149, 163, 182, 189, 191, 198, 218, 230, 240, 257, 258, 264, 287, 296, 305, 325, 354, 354, 362, 385, 387, 415, 415, 419, 423, 470, 474, 488, 498, 573, 599, 623, 636, 642, 645, 763, 816, 884], "frequencies_at_zone_boundary_cm-1": {"q = (1, 0, 0) ≡ (0, 1, 0)": [-41, 47, 78, 82, 114, 114, 127, 128, 136, 147, 158, 158, 189, 198, 198, 212, 217, 228, 241, 248, 259, 267, 273, 308, 322, 325, 340, 343, 350, 402, 405, 408, 429, 434, 464, 467, 481, 481, 514, 591, 628, 632, 634, 645, 752, 775, 817, 879], "q = (1/2, 1/2, 0)": [-29, 64, 72, 76, 93, 103, 116, 119, 143, 152, 154, 158, 172, 195, 201, 208, 211, 217, 230, 250, 255, 272, 278, 304, 311, 332, 341, 343, 378, 390, 405, 412, 420, 423, 437, 472, 486, 494, 519, 586, 623, 627, 634, 639, 752, 794, 804, 885], "q = (1/2, 1/2, 1/2)": [45, 66, 90, 93, 107, 110, 125, 133, 143, 153, 164, 165, 175, 202, 213, 215, 222, 233, 238, 253, 258, 265, 303, 320, 325, 334, 342, 343, 353, 381, 388, 411, 420, 420, 437, 458, 475, 518, 587, 599, 599, 630, 641, 642, 761, 768, 849, 862], "q = (0, 0, 1/2)": [57, 57, 76, 76, 106, 106, 121, 121, 156, 156, 175, 175, 192, 192, 201, 201, 220, 220, 226, 226, 286, 286, 299, 299, 334, 334, 363, 363, 385, 385, 390, 390, 411, 411, 439, 439, 487, 487, 584, 584, 629, 629, 640, 640, 773, 773, 862, 862], "q = (1, 0, 1/2) ≡ (0, 1, 1/2)": [68, 68, 102, 102, 106, 106, 143, 143, 149, 149, 172, 172, 180, 180, 209, 209, 223, 223, 256, 256, 269, 269, 301, 301, 330, 330, 358, 358, 374, 374, 380, 380, 431, 431, 441, 441, 496, 496, 595, 595, 621, 621, 635, 635, 766, 766, 852, 852]}, "dispersion_cm-1": {"(ζ, 0, 0)": {"ζ = 0": [-11, 0, 0, 0, 65, 71, 98, 132, 136, 136, 149, 169, 182, 189, 196, 198, 218, 230, 240, 257, 263, 287, 293, 296, 325, 326, 353, 362, 385, 387, 387, 415, 415, 423, 458, 470, 474, 488, 501, 599, 622, 623, 636, 645, 763, 792, 816, 884], "ζ = 1/2*": [-35, 67, 75, 77, 90, 92, 132, 138, 141, 145, 152, 168, 177, 192, 197, 203, 210, 213, 235, 252, 253, 272, 284, 301, 303, 334, 342, 363, 366, 382, 400, 408, 426, 428, 446, 464, 484, 503, 510, 592, 621, 627, 630, 641, 762, 784, 805, 885], "ζ = 1": [-41, 47, 78, 82, 114, 114, 127, 128, 136, 147, 158, 158, 189, 198, 198, 212, 217, 228, 241, 248, 259, 267, 273, 308, 322, 325, 340, 343, 350, 402, 405, 408, 429, 434, 464, 467, 481, 481, 514, 591, 628, 632, 634, 645, 752, 775, 817, 879]}, "(0, ζ, 0)": {"ζ = 0": [-22, 0, 0, 0, 65, 68, 98, 132, 136, 137, 149, 163, 182, 189, 191, 198, 218, 240, 249, 257, 258, 264, 287, 305, 325, 329, 353, 354, 381, 385, 402, 415, 419, 423, 446, 470, 488, 498, 502, 573, 623, 636, 642, 645, 758, 768, 816, 884], "ζ = 1/2*": [-30, 38, 46, 76, 80, 117, 119, 129, 131, 144, 146, 164, 174, 189, 199, 200, 206, 229, 249, 255, 256, 274, 283, 307, 320, 330, 345, 366, 369, 374, 396, 402, 425, 434, 461, 469, 482, 492, 510, 581, 626, 630, 639, 647, 754, 767, 823, 882], "ζ = 1": [-41, 47, 78, 82, 114, 114, 127, 128, 136, 147, 158, 158, 189, 198, 198, 212, 217, 228, 241, 248, 259, 267, 273, 308, 322, 325, 340, 343, 350, 402, 405, 408, 429, 434, 464, 467, 481, 481, 514, 591, 628, 632, 634, 645, 752, 775, 817, 879]}, "(0, 0, ζ)": {"ζ = 0": [0, 0, 0, 65, 68, 98, 120, 132, 136, 149, 152, 167, 182, 189, 192, 198, 218, 230, 240, 257, 264, 287, 296, 299, 325, 346, 353, 362, 385, 387, 393, 415, 415, 423, 423, 470, 474, 488, 570, 599, 623, 627, 636, 645, 763, 799, 816, 884], "ζ = 1/4*": [32, 47, 65, 70, 84, 107, 111, 129, 150, 154, 163, 174, 179, 191, 195, 201, 210, 228, 228, 247, 272, 291, 297, 300, 335, 343, 343, 368, 386, 386, 395, 404, 409, 415, 431, 456, 480, 489, 575, 593, 625, 628, 638, 644, 767, 784, 836, 880], "ζ = 1/2": [57, 57, 76, 76, 106, 106, 121, 121, 156, 156, 175, 175, 192, 192, 201, 201, 220, 220, 226, 226, 286, 286, 299, 299, 334, 334, 363, 363, 385, 385, 390, 390, 411, 411, 439, 439, 487, 487, 584, 584, 629, 629, 640, 640, 773, 773, 862, 862]}}, "density_of_states": {"bin_width_cm-1": 50, "percent_of_modes": [1, 8, 11, 10, 10, 7, 9, 8, 8, 5, 2, 3, 9, 0, 0, 4, 2, 2], "percent_imaginary": 0.3}, "mean_frequency_cm-1": null, "zero_point_energy_meV_per_atom": null, "vibrational_entropy_J_per_K_mol_atoms": null, "isochoric_heat_capacity_J_per_K_mol_atoms": null}, "structure": {"cell": {"a": 6.91, "b": 9.245, "c": 7.484, "beta": 113.98}, "sites": [["Sr", "4e", 0, 0.3299, 0.25], ["Ga", "4e", 0, 0.6865, 0.25], ["Nb", "4a", 0, 0, 0], ["O", "4e", 0, 0.0617, 0.25], ["O", "8f", 0.0965, 0.2013, 0.6], ["O", "8f", 0.2003, 0.4401, 0.913]], "relaxed_in": "r²SCAN", "starting_structure": "a calculated one from the Alexandria database"}, "ground_state": {"method": "r²SCAN", "program": "our DFT code", "energy_above_hull_meV_per_atom": 9, "magnetic_order": "none"}, "notes_on_the_results": {"notes": ["There are imaginary modes at 3 of the 6 wavevectors that were calculated. The lowest calculated mode is 41i cm⁻¹ at the zone-boundary point q = (1, 0, 0) ≡ (0, 1, 0). It has 79% of its kinetic energy on Nb and 17% on Sr, and moves the atoms mostly along c. Nb moves furthest. So the crystal would distort at 0 K, unless zero-point motion prevents it. Heat can make such a structure stable, which harmonic phonons can't show.", "The optical frequencies at Γ are without the shift of the longitudinal modes, which takes none above the highest.", "The sums over the modes don't count as values, since they need every mode to be real. With every imaginary mode, which is 0.3% of all, taken as a real one of the same size, the sums over the zone give a mean frequency of 349 cm⁻¹, a zero-point energy of 64.8 meV per atom, and at 298 K an entropy of 20.9 and a heat capacity of 19.3 J/(K·mol of atoms). The lowest gap in the spectrum runs from 647 to 752 cm⁻¹."]}, "run_times": {"this_property": ["Our DFT code, r²SCAN single point, 31 runs (16 atoms, 4×4×4 k-mesh): 9 to 22 s each on 4 vCPUs (AMD EPYC), summing to 9.6 min.", "Our DFT code, r²SCAN single point, 91 runs (32 atoms, 32 k-points): 12 to 26 s each on 16 vCPUs (AMD EPYC), summing to 25 min.", "Our DFT code, r²SCAN DFPT permittivity and Born charges with their ground state (16 atoms, 45 k-points, further k-points of its own for the field's response): 25 s on 16 vCPUs (AMD EPYC).", "phonopy, phonon spectrum and thermal properties from given force constants (16 atoms): 6 s on 4 vCPUs (AMD EPYC).", "phonopy, phonon density of states from given force constants (16 atoms): 3 s on 4 vCPUs (AMD EPYC).", "phonopy, phonon dispersion from given force constants (16 atoms): 2 s on 4 vCPUs (AMD EPYC).", "Together these used 7.4 vCPU-hours."]}}